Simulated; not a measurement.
{"formula": "C8H20I4N2Pb", "space_group": "P2_1/c", "property": "Bader charges", "method": {"name": "r²SCAN+rVV10, with Bader's analysis of the density", "program": "our DFT code", "known_error": "In our tests on over 100 crystals, our DFT code's and VASP's mean charges of an element differed by 0.01 e in the median, and by about 0.3 e at most, in perchlorates, where our DFT code's match a calculation with all the electrons."}, "notes": ["Sites are numbered by element in the order of the structure's list, and are given only where an element's atoms differ by 0.05 e or more.", "A Bader charge is not an oxidation state: in a salt it's usually smaller, and in an alloy it also counts how the atoms share the space.", "Our own script averages the atoms' charges, and gives any maximum of the density on a bond between two like atoms of a non-metal or metalloid to those atoms.", "The values leave out spin–orbit coupling.", "The remaining notes are on the crystal's structure and ground state.", "Without spin–orbit coupling, the gap in r²SCAN+rVV10 of a halide of Tl or Pb is typically about 10% too narrow.", "With spin–orbit coupling a gap in r²SCAN+rVV10 is usually too narrow, so it needn't be nearer the real one than the gap without."], "caution": "The crystal's structure or ground state is in some doubt; see the notes after the results.", "structure": {"cell": {"a": 13.156, "b": 8.268, "c": 9.03, "beta": 107.05}, "sites": [["N", "4e", 0.2049, 0.0106, 0.6777], ["H", "4e", 0.1361, 0.5293, 0.099], ["H", "4e", 0.1944, 0.0136, 0.7866], ["H", "4e", 0.2174, 0.1289, 0.6492], ["H", "4e", 0.2734, 0.719, 0.1903], ["H", "4e", 0.3169, 0.6607, 0.9454], ["H", "4e", 0.33, 0.0482, 0.493], ["H", "4e", 0.4088, 0.0817, 0.8106], ["H", "4e", 0.4312, 0.6121, 0.3991], ["H", "4e", 0.4804, 0.7193, 0.1681], ["H", "4e", 0.4818, 0.0173, 0.3556], ["Pb", "2a", 0, 0, 0], ["C", "4e", 0.2965, 0.5944, 0.1766], ["C", "4e", 0.3426, 0.5744, 0.0401], ["C", "4e", 0.4049, 0.5484, 0.2887], ["C", "4e", 0.4541, 0.5936, 0.1583], ["I", "4e", 0.0495, 0.6854, 0.8264], ["I", "4e", 0.2502, 0.0799, 0.0826]], "relaxed_in": "r²SCAN+rVV10", "starting_structure": "a measured one from the Crystallography Open Database"}, "values": {"mean_charges_e": {"N": -1.13, "H": 0.16, "Pb": 1.01, "C": 0.07, "I": -0.62}, "charges_of_unlike_sites_e": {"H1": 0.46, "H2": 0.46, "H3": 0.46, "H4": 0.07, "H5": 0.03, "H6": 0.03, "H7": 0.02, "H8": 0.03, "H9": 0.01, "H10": 0.03, "C1": 0.29, "C2": -0.01, "C3": -0.01, "C4": 0.0}, "mean_basin_volumes_Å3": {"N": 12.9, "H": 6.1, "Pb": 26.6, "C": 9.0, "I": 53.2}}, "ground_state": {"method": "r²SCAN+rVV10", "program": "our DFT code", "energy_above_hull_meV_per_atom": 108, "magnetic_order": "none"}, "notes_on_the_results": {"notes": ["The basins leave out 2% of the cell, where the density is under 0.001 electrons per bohr³.", "The remaining notes are on the crystal's structure and ground state.", "The ground state's band edges weren't searched for again with spin–orbit coupling, so its gap with that may be too wide."]}, "run_times": {"this_property": ["Our DFT code, r²SCAN+rVV10 single point with Bader charges (70 atoms, 48 k-points): 41 s on 16 vCPUs (Intel Xeon)."]}}